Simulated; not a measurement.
{"formula": "Pd6Cu2Au", "space_group": "Fmmm", "property": "relaxed structure and formation energy", "method": {"name": "r²SCAN", "program": "dft", "known_error": "On alloys and other crystals with few anions or none in our tests, it missed measured formation enthalpies by 0.05 eV per atom and volumes by 1.5% on average. Its competing phases and elements may have used any of our builds. Put on one zero, their energies agreed within 0.13 meV per atom in nine of ten, but about one magnetic run in fifty ended in another state."}, "notes": ["A learned potential took the relaxation's first steps, and DFT finished it. No distortion of lower symmetry was looked for, except any that an order of spins or orbitals brings, so the crystal may be unstable against one.", "The values with spin–orbit coupling rest on a further run, with no atom moved. All the others leave it out.", "The hull is built from a list of measured and predicted phases of these elements, in the same method. Most of those were relaxed by a learned potential and then loosely by DFT, which in a few left the potential's cell as it was.", "In our tests the cohesive energies of 22 transition metals missed by 0.4 eV per atom on average, and a compound carries its elements' errors in proportion.", "The states at the Fermi level are averaged over about 0.1 eV.", "A label such as Pd1 counts that element's sites, in the structure's order.", "The formation energy is relative to fcc Pd (ferromagnetic in r²SCAN, unlike the real metal; the moments lower that metal by about 10 meV per Pd atom), fcc Cu and fcc Au."], "structure": {"cell": {"a": 3.854, "b": 11.616, "c": 11.671}, "sites": [["Pd", "8h", 0, 0.3332, 0], ["Pd", "16m", 0, 0.162, 0.1698], ["Cu", "8i", 0, 0, 0.3307], ["Au", "4a", 0, 0, 0]], "relaxed_in": "r²SCAN", "before_relaxation": {"source": "a calculated one from the Alexandria database", "space_group": "Fmmm", "cell": {"a": 3.916, "b": 11.755, "c": 11.759}, "sites": [["Pd", "8h", 0, 0.3331, 0], ["Pd", "16m", 0, 0.1624, 0.1698], ["Cu", "8i", 0, 0, 0.3308], ["Au", "4a", 0, 0, 0]]}}, "values": {"formation_energy_eV_per_atom": -0.065, "energy_above_hull_meV_per_atom": 14, "cohesive_energy_eV_per_atom": 4.04, "band_gap_eV": 0.0, "states_at_fermi_level_per_eV_per_atom": 0.92, "unenhanced_sommerfeld_coefficient_mJ_per_K2_per_mol_of_atoms": 2.17, "density_g_per_cm3": 12.24, "volume_Å3_per_atom": 14.51, "magnetic_order": "none", "formation_energy_with_spin_orbit_eV_per_atom": -0.07, "band_gap_with_spin_orbit_eV": 0.0, "states_at_fermi_level_with_spin_orbit_per_eV_per_atom": 0.92, "dimensions_of_bonding": 3, "is_polar": false, "nearest_neighbours_Å": {"Pd–Cu": 2.66, "Pd–Pd": 2.69, "Pd–Au": 2.73}, "neighbours": {"Pd1": "8 Pd (2 at 2.73, 4 at 2.76 and 2 at 2.81 Å), 2 Au at 2.73 Å and 2 Cu at 2.77 Å [cuboctahedron]", "Pd2": "3 Cu (1 at 2.66 and 2 at 2.69 Å), 8 Pd at 2.69 to 2.81 Å and 1 Au at 2.73 Å [cuboctahedron]", "Cu": "8 Pd (2 at 2.66, 4 at 2.69 and 2 at 2.77 Å), 2 Cu at 2.69 Å and 2 Au at 2.76 Å [cuboctahedron]", "Au": "8 Pd at 2.73 Å and 4 Cu at 2.76 Å [cuboctahedron]"}, "shortest_distances_of_other_pairs_Å": {"Au–Au": 3.85}, "lowest_mixture_of_other_formulas": [{"formula": "Pd3Au", "space_group": "Pm-3m", "share_of_atoms": 0.444, "formation_energy_eV_per_atom": -0.055, "structure_is_from": "the Materials Project"}, {"formula": "PdCu", "space_group": "Pm-3m", "share_of_atoms": 0.444, "formation_energy_eV_per_atom": -0.124, "structure_is_from": "the Materials Project"}, {"formula": "Pd", "share_of_atoms": 0.111}], "energy_above_that_mixture_meV_per_atom": 14}, "notes_on_the_results": {"notes": ["Another structure of this formula, one from Alexandria in space group P4_2/mnm, lies 2 meV per atom below the crystal, which counts as a tie, and has nearly the same volume.", "No lower state came from starting with parallel or opposed spins."]}, "run_times": {"relaxation_and_ground_state": ["The learned potential PET-MAD, first guess at the structure, which DFT may not use (9 atoms): 14 s on 4 vCPUs (AMD EPYC).", "r²SCAN single point, 9 runs (9 atoms): from 7 s (324 k-points, light settings) to 36 s (324 k-points, spin-polarised, light settings) on 4 vCPUs (AMD EPYC), summing to 3.0 min.", "r²SCAN single point, 2 runs (spin-polarised, light settings): 12 s (9 atoms, 324 k-points) and 18 s (18 atoms, 162 k-points) on 16 vCPUs (AMD EPYC).", "r²SCAN relaxation (9 atoms, 375 k-points, 6 steps): 12 s on 16 vCPUs (AMD EPYC).", "r²SCAN single point with band energies (9 atoms, 375 k-points, bands at 259 k-points): 14 s on 16 vCPUs (AMD EPYC).", "r²SCAN single point with density of states (9 atoms, 192 k-points, 1,536-point k-mesh for the density of states): 10 s on 16 vCPUs (AMD EPYC).", "r²SCAN+SOC single point with density of states (9 atoms, 192 k-points, 1,536-point k-mesh for the density of states): 47 s on 16 vCPUs (AMD EPYC).", "Together these used 43 vCPU-minutes."]}}